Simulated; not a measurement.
{"material": "amorphous ScYO₃ on GaN", "family": "amorphous insulators on GaN and silicon carbide", "design": {"channel": "GaN", "host": "Y", "guest": "Sc", "share": 0.5, "nitrogen": 0}, "what": "one periodic stack of amorphous ScYO₃ and GaN(0001), with two interfaces", "formula": "Ga120Sc21Y21H18N120O72", "method": "Quenched from the melt with the learned potential PET-MAD, and partly relaxed in r²SCAN with the channel's inner planes held. The barriers use this stack's line-up, HSE06 edges for the channel, and dielectric-dependent PBE0 edges for the vibrating glass. The channel is two mirrored halves, whose backs are capped with hydrogen and face each other across a gap.", "check_against_measurements": {"summary": "Barriers for holes were compared with 18 photoemission values from three groups, mostly of simple oxides on GaN. A change of insulator within one group's values was 0.63 eV off, against 1.03 eV for predicting no change, but among the metal oxides alone it was hardly better than predicting no change. Barriers for electrons failed the same check (1.6 eV off, no better than no change), and oxynitrides, the interface's own dipole and the other properties are unchecked.", "properties": {"barrier for holes": {"bar": "missed, with an error in a change of 0.63 eV, where 0.5 was allowed and predicting no change gives 1.03", "least_change_taken_as_resolved": "0.65 eV"}}, "failed": {"barrier for electrons": "an error in a change of 1.63 eV, against a bar of 0.50 and 1.60 for predicting no change"}}, "known_limit": "Against 12 measured cases on GaN and SiC, ten of this method's conduction edges were within about 0.8 eV, as often high as low. MgO's was about 3 eV too low, and that of an oxide of Al and Ti 1.5 eV too high. So a change in the barrier for electrons between insulators was no better than predicting none.", "caveats": ["By our own rule, a cell is partly crystallised if its cations' strongest Bragg peak is over half a perfect crystal's. Glassy ones have 0.15 to 0.4 of it, and some lie between.", "The hybrid's gaps of these glasses can miss those of real films by about 2 eV either way. Silica's is 9.9 eV against a measured 8.9 (Afanas'ev and Stesmans, 2000), and MgO's barriers on GaN are 2.3 eV for holes and 0.1 for electrons, against a measured 1.2 and 2.8 (Supardan and colleagues, 2019)."], "quench_ps": 13.8, "partly_crystallised": false, "strongest_bragg_peak_of_the_cations": 0.307, "barriers_ev": {"electrons": 1.821, "holes": 0.907}, "r2scan_gap_at_one_k_point_ev": 2.306, "largest_force_left_ev_angstrom": 0.098, "structure_from_learned_potential": {"lattice_angstrom": [[9.567, 5.524, 0.0], [-9.567, 5.524, 0.0], [0.0, 0.0, 45.234]], "sites_fractional": [["Ga", 0.0049, 0.5061, 0.6232], ["Ga", 0.1694, 0.8315, 0.6223], ["Ga", 0.0023, 0.9952, 0.6207], ["Ga", 0.1676, 0.3278, 0.622], ["Ga", 0.3358, 0.6649, 0.6231], ["Ga", 0.3383, 0.1707, 0.6201], ["Ga", 0.5031, 0.5, 0.6205], ["Ga", 0.6717, 0.832, 0.6187], ["Ga", 0.5052, 0.0041, 0.6204], ["Ga", 0.6733, 0.3368, 0.6192], ["Ga", 0.8332, 0.665, 0.6206], ["Ga", 0.8374, 0.1671, 0.6116], ["N", 0.1721, 0.6668, 0.6072], ["N", 0.3364, 0.001, 0.6068], ["N", 0.1677, 0.1636, 0.6063], ["N", 0.3329, 0.4977, 0.6073], ["N", 0.5019, 0.8336, 0.6074], ["N", 0.5053, 0.3346, 0.6055], ["N", 0.6676, 0.6646, 0.6052], ["N", 0.8384, 0.0007, 0.6049], ["N", 0.6706, 0.1683, 0.605], ["N", 0.8396, 0.5019, 0.6059], ["N", 0.0027, 0.83, 0.6065], ["N", 0.0043, 0.3373, 0.6074], ["Ga", 0.1678, 0.6671, 0.5639], ["Ga", 0.3328, 0.9997, 0.5635], ["Ga", 0.1669, 0.1663, 0.5632], ["Ga", 0.3336, 0.5003, 0.5638], ["Ga", 0.4992, 0.8326, 0.5635], ["Ga", 0.5003, 0.3336, 0.5627], ["Ga", 0.6667, 0.6654, 0.5626], ["Ga", 0.8342, 0.9982, 0.5615], ["Ga", 0.6651, 0.1668, 0.5616], ["Ga", 0.8349, 0.5009, 0.5631], ["Ga", 0.0007, 0.8324, 0.5633], ["Ga", 0.0034, 0.3371, 0.5627], ["N", 0.0, 0.5, 0.5487], ["N", 0.1667, 0.8333, 0.5487], ["N", 0.0, 0.0, 0.5487], ["N", 0.1667, 0.3333, 0.5487], ["N", 0.3333, 0.6667, 0.5487], ["N", 0.3333, 0.1667, 0.5487], ["N", 0.5, 0.5, 0.5487], ["N", 0.6667, 0.8333, 0.5487], ["N", 0.5, 0.0, 0.5487], ["N", 0.6667, 0.3333, 0.5487], ["N", 0.8333, 0.6667, 0.5487], ["N", 0.8333, 0.1667, 0.5487], ["Ga", 0.0, 0.5, 0.5054], ["Ga", 0.1667, 0.8333, 0.5054], ["Ga", 0.0, 0.0, 0.5054], ["Ga", 0.1667, 0.3333, 0.5054], ["Ga", 0.3333, 0.6667, 0.5054], ["Ga", 0.3333, 0.1667, 0.5054], ["Ga", 0.5, 0.5, 0.5054], ["Ga", 0.6667, 0.8333, 0.5054], ["Ga", 0.5, 0.0, 0.5054], ["Ga", 0.6667, 0.3333, 0.5054], ["Ga", 0.8333, 0.6667, 0.5054], ["Ga", 0.8333, 0.1667, 0.5054], ["N", 0.1667, 0.6667, 0.4913], ["N", 0.3333, 1.0, 0.4913], ["N", 0.1667, 0.1667, 0.4913], ["N", 0.3333, 0.5, 0.4913], ["N", 0.5, 0.8333, 0.4913], ["N", 0.5, 0.3333, 0.4913], ["N", 0.6667, 0.6667, 0.4913], ["N", 0.8333, 1.0, 0.4913], ["N", 0.6667, 0.1667, 0.4913], ["N", 0.8333, 0.5, 0.4913], ["N", 0.0, 0.8333, 0.4913], ["N", 1.0, 0.3333, 0.4913], ["Ga", 0.1667, 0.6667, 0.448], ["Ga", 0.3333, 1.0, 0.448], ["Ga", 0.1667, 0.1667, 0.448], ["Ga", 0.3333, 0.5, 0.448], ["Ga", 0.5, 0.8333, 0.448], ["Ga", 0.5, 0.3333, 0.448], ["Ga", 0.6667, 0.6667, 0.448], ["Ga", 0.8333, 1.0, 0.448], ["Ga", 0.6667, 0.1667, 0.448], ["Ga", 0.8333, 0.5, 0.448], ["Ga", 0.0, 0.8333, 0.448], ["Ga", 1.0, 0.3333, 0.448], ["N", 0.0, 0.5, 0.4339], ["N", 0.1667, 0.8333, 0.4339], ["N", 0.0, 0.0, 0.4339], ["N", 0.1667, 0.3333, 0.4339], ["N", 0.3333, 0.6667, 0.4339], ["N", 0.3333, 0.1667, 0.4339], ["N", 0.5, 0.5, 0.4339], ["N", 0.6667, 0.8333, 0.4339], ["N", 0.5, 0.0, 0.4339], ["N", 0.6667, 0.3333, 0.4339], ["N", 0.8333, 0.6667, 0.4339], ["N", 0.8333, 0.1667, 0.4339], ["Ga", 0.0, 0.5, 0.3906], ["Ga", 0.1667, 0.8333, 0.3906], ["Ga", 0.0, 0.0, 0.3906], ["Ga", 0.1667, 0.3333, 0.3906], ["Ga", 0.3333, 0.6667, 0.3906], ["Ga", 0.3333, 0.1667, 0.3906], ["Ga", 0.5, 0.5, 0.3906], ["Ga", 0.6667, 0.8333, 0.3906], ["Ga", 0.5, 0.0, 0.3906], ["Ga", 0.6667, 0.3333, 0.3906], ["Ga", 0.8333, 0.6667, 0.3906], ["Ga", 0.8333, 0.1667, 0.3906], ["N", 0.1667, 0.6667, 0.3765], ["N", 0.3333, 1.0, 0.3765], ["N", 0.1667, 0.1667, 0.3765], ["N", 0.3333, 0.5, 0.3765], ["N", 0.5, 0.8333, 0.3765], ["N", 0.5, 0.3333, 0.3765], ["N", 0.6667, 0.6667, 0.3765], ["N", 0.8333, 1.0, 0.3765], ["N", 0.6667, 0.1667, 0.3765], ["N", 0.8333, 0.5, 0.3765], ["N", 0.0, 0.8333, 0.3765], ["N", 1.0, 0.3333, 0.3765], ["H", 0.3333, 1.0, 0.3539], ["H", 0.1667, 0.1667, 0.3539], ["H", 0.3333, 0.5, 0.3539], ["H", 0.5, 0.8333, 0.3539], ["H", 0.6667, 0.6667, 0.3539], ["H", 0.6667, 0.1667, 0.3539], ["H", 0.8333, 0.5, 0.3539], ["H", 0.0, 0.8333, 0.3539], ["H", 1.0, 0.3333, 0.3539], ["Ga", 0.9973, 0.4995, 0.0007], ["Ga", 0.165, 0.8325, 0.0076], ["Ga", 0.0024, 0.0056, 0.9981], ["Ga", 0.1601, 0.3352, 0.0004], ["Ga", 0.3443, 0.6748, 0.0024], ["Ga", 0.3357, 0.1648, 0.999], ["Ga", 0.4916, 0.4957, 0.9995], ["Ga", 0.6734, 0.839, 0.9995], ["Ga", 0.5011, 0.9992, 0.0002], ["Ga", 0.6655, 0.3331, 0.9969], ["Ga", 0.8261, 0.6611, 0.9979], ["Ga", 0.8294, 0.1744, 0.0003], ["N", 0.1687, 0.6671, 0.0146], ["N", 0.3328, 0.9985, 0.0147], ["N", 0.1693, 0.1691, 0.013], ["N", 0.3289, 0.4998, 0.0147], ["N", 0.5092, 0.84, 0.0157], ["N", 0.5006, 0.3322, 0.0135], ["N", 0.6626, 0.6653, 0.0131], ["N", 0.8384, 0.008, 0.0137], ["N", 0.6616, 0.1693, 0.0143], ["N", 0.8294, 0.4992, 0.0134], ["N", 0.9955, 0.8323, 0.0124], ["N", 0.9974, 0.3357, 0.0156], ["Ga", 0.1668, 0.6648, 0.0584], ["Ga", 0.3355, 0.0019, 0.0583], ["Ga", 0.1672, 0.1671, 0.0567], ["Ga", 0.333, 0.4992, 0.0576], ["Ga", 0.5022, 0.8349, 0.058], ["Ga", 0.5011, 0.3334, 0.0567], ["Ga", 0.6656, 0.6664, 0.0566], ["Ga", 0.8339, 0.0015, 0.0569], ["Ga", 0.6665, 0.1679, 0.0572], ["Ga", 0.8318, 0.4992, 0.0567], ["Ga", 0.997, 0.8332, 0.0575], ["Ga", 0.9997, 0.3332, 0.0579], ["N", 0.0, 0.5, 0.0716], ["N", 0.1667, 0.8333, 0.0716], ["N", 0.0, 0.0, 0.0716], ["N", 0.1667, 0.3333, 0.0716], ["N", 0.3333, 0.6667, 0.0716], ["N", 0.3333, 0.1667, 0.0716], ["N", 0.5, 0.5, 0.0716], ["N", 0.6667, 0.8333, 0.0716], ["N", 0.5, 0.0, 0.0716], ["N", 0.6667, 0.3333, 0.0716], ["N", 0.8333, 0.6667, 0.0716], ["N", 0.8333, 0.1667, 0.0716], ["Ga", 0.0, 0.5, 0.1148], ["Ga", 0.1667, 0.8333, 0.1148], ["Ga", 0.0, 0.0, 0.1148], ["Ga", 0.1667, 0.3333, 0.1148], ["Ga", 0.3333, 0.6667, 0.1148], ["Ga", 0.3333, 0.1667, 0.1148], ["Ga", 0.5, 0.5, 0.1148], ["Ga", 0.6667, 0.8333, 0.1148], ["Ga", 0.5, 0.0, 0.1148], ["Ga", 0.6667, 0.3333, 0.1148], ["Ga", 0.8333, 0.6667, 0.1148], ["Ga", 0.8333, 0.1667, 0.1148], ["N", 0.1667, 0.6667, 0.129], ["N", 0.3333, 1.0, 0.129], ["N", 0.1667, 0.1667, 0.129], ["N", 0.3333, 0.5, 0.129], ["N", 0.5, 0.8333, 0.129], ["N", 0.5, 0.3333, 0.129], ["N", 0.6667, 0.6667, 0.129], ["N", 0.8333, 1.0, 0.129], ["N", 0.6667, 0.1667, 0.129], ["N", 0.8333, 0.5, 0.129], ["N", 0.0, 0.8333, 0.129], ["N", 1.0, 0.3333, 0.129], ["Ga", 0.1667, 0.6667, 0.1723], ["Ga", 0.3333, 1.0, 0.1723], ["Ga", 0.1667, 0.1667, 0.1723], ["Ga", 0.3333, 0.5, 0.1723], ["Ga", 0.5, 0.8333, 0.1723], ["Ga", 0.5, 0.3333, 0.1723], ["Ga", 0.6667, 0.6667, 0.1723], ["Ga", 0.8333, 1.0, 0.1723], ["Ga", 0.6667, 0.1667, 0.1723], ["Ga", 0.8333, 0.5, 0.1723], ["Ga", 0.0, 0.8333, 0.1723], ["Ga", 1.0, 0.3333, 0.1723], ["N", 0.0, 0.5, 0.1864], ["N", 0.1667, 0.8333, 0.1864], ["N", 0.0, 0.0, 0.1864], ["N", 0.1667, 0.3333, 0.1864], ["N", 0.3333, 0.6667, 0.1864], ["N", 0.3333, 0.1667, 0.1864], ["N", 0.5, 0.5, 0.1864], ["N", 0.6667, 0.8333, 0.1864], ["N", 0.5, 0.0, 0.1864], ["N", 0.6667, 0.3333, 0.1864], ["N", 0.8333, 0.6667, 0.1864], ["N", 0.8333, 0.1667, 0.1864], ["Ga", 0.0, 0.5, 0.2297], ["Ga", 0.1667, 0.8333, 0.2297], ["Ga", 0.0, 0.0, 0.2297], ["Ga", 0.1667, 0.3333, 0.2297], ["Ga", 0.3333, 0.6667, 0.2297], ["Ga", 0.3333, 0.1667, 0.2297], ["Ga", 0.5, 0.5, 0.2297], ["Ga", 0.6667, 0.8333, 0.2297], ["Ga", 0.5, 0.0, 0.2297], ["Ga", 0.6667, 0.3333, 0.2297], ["Ga", 0.8333, 0.6667, 0.2297], ["Ga", 0.8333, 0.1667, 0.2297], ["N", 0.1667, 0.6667, 0.2438], ["N", 0.3333, 1.0, 0.2438], ["N", 0.1667, 0.1667, 0.2438], ["N", 0.3333, 0.5, 0.2438], ["N", 0.5, 0.8333, 0.2438], ["N", 0.5, 0.3333, 0.2438], ["N", 0.6667, 0.6667, 0.2438], ["N", 0.8333, 1.0, 0.2438], ["N", 0.6667, 0.1667, 0.2438], ["N", 0.8333, 0.5, 0.2438], ["N", 0.0, 0.8333, 0.2438], ["N", 1.0, 0.3333, 0.2438], ["H", 0.3333, 1.0, 0.2664], ["H", 0.1667, 0.1667, 0.2664], ["H", 0.3333, 0.5, 0.2664], ["H", 0.5, 0.8333, 0.2664], ["H", 0.6667, 0.6667, 0.2664], ["H", 0.6667, 0.1667, 0.2664], ["H", 0.8333, 0.5, 0.2664], ["H", 0.0, 0.8333, 0.2664], ["H", 1.0, 0.3333, 0.2664], ["Y", 0.2029, 0.5621, 0.9374], ["Y", 0.7507, 0.1093, 0.8651], ["O", 0.69, 0.3419, 0.6599], ["O", 0.014, 0.5292, 0.6636], ["Y", 0.1452, 0.8811, 0.8068], ["O", 0.4961, 0.4834, 0.661], ["O", 0.7687, 0.4803, 0.8955], ["O", 0.4712, 0.4128, 0.7211], ["Sc", 0.8659, 0.4062, 0.9288], ["Y", 0.3255, 0.4641, 0.6896], ["Y", 0.0562, 0.1753, 0.802], ["O", 0.9725, 0.1921, 0.8478], ["Y", 0.0872, 0.3864, 0.7481], ["Sc", 0.7106, 0.7703, 0.8657], ["Sc", 0.333, 0.0129, 0.6832], ["O", 0.2182, 0.7753, 0.8471], ["O", 0.7316, 0.3042, 0.8366], ["O", 0.1233, 0.1634, 0.8968], ["Y", 0.5497, 0.8593, 0.6861], ["O", 0.5741, 0.5255, 0.7773], ["O", 0.0907, 0.649, 0.7939], ["O", 0.5012, 0.9975, 0.9599], ["O", 0.7072, 0.8652, 0.9592], ["O", 0.126, 0.0506, 0.8368], ["Sc", 0.6295, 0.4027, 0.7514], ["O", 0.8856, 0.2666, 0.9017], ["O", 0.6068, 0.67, 0.905], ["O", 0.5234, 0.773, 0.8555], ["O", 0.5336, 0.0338, 0.6609], ["O", 0.3898, 0.066, 0.8611], ["Y", 0.013, 0.6582, 0.8715], ["O", 0.1404, 0.0503, 0.7741], ["Sc", 0.7641, 0.662, 0.7972], ["O", 0.3468, 0.6596, 0.6649], ["O", 0.5642, 0.0242, 0.8986], ["O", 0.563, 0.9081, 0.7657], ["O", 0.4882, 0.1571, 0.7102], ["O", 0.2693, 0.3389, 0.7858], ["O", 0.0627, 0.404, 0.7956], ["Sc", 0.9803, 0.0204, 0.8668], ["O", 0.9139, 0.7085, 0.7163], ["Y", 0.3055, 0.2276, 0.7491], ["Sc", 0.0485, 0.9093, 0.7401], ["Sc", 0.5958, 0.8532, 0.8104], ["O", 0.7941, 0.932, 0.8391], ["O", 0.0475, 0.5406, 0.9048], ["O", 0.2969, 0.4639, 0.8479], ["Y", 0.5129, 0.1544, 0.8168], ["O", 0.6328, 0.6048, 0.8382], ["O", 0.2682, 0.4501, 0.9078], ["Y", 0.9313, 0.1469, 0.9346], ["Y", 0.3126, 0.2033, 0.8653], ["O", 0.4999, 0.218, 0.7689], ["O", 0.3003, 0.5795, 0.7274], ["Sc", 0.7702, 0.9797, 0.7452], ["O", 0.7122, 0.8066, 0.782], ["O", 0.1737, 0.2857, 0.7207], ["O", 0.6497, 0.7792, 0.7173], ["Sc", 0.5279, 0.3466, 0.6839], ["Y", 0.506, 0.6643, 0.7536], ["Sc", 0.211, 0.5999, 0.8169], ["Y", 0.4176, 0.9765, 0.7504], ["O", 0.929, 0.9772, 0.7179], ["O", 0.5787, 0.0072, 0.8328], ["O", 0.1921, 0.8365, 0.6627], ["O", 0.3396, 0.1442, 0.9586], ["O", 0.0071, 0.0116, 0.9568], ["O", 0.155, 0.3027, 0.6623], ["Y", 0.8542, 0.8327, 0.9305], ["Y", 0.6211, 0.4981, 0.9296], ["O", 0.9851, 0.9741, 0.6608], ["O", 0.4502, 0.3035, 0.9053], ["O", 0.8167, 0.6545, 0.6611], ["O", 0.0124, 0.5122, 0.7251], ["O", 0.3559, 0.1848, 0.661], ["O", 0.7053, 0.0602, 0.712], ["Sc", 0.0915, 0.1245, 0.6902], ["O", 0.0435, 0.5013, 0.8462], ["O", 0.006, 0.5165, 0.9608], ["O", 0.8102, 0.9765, 0.9], ["O", 0.3532, 0.9643, 0.7959], ["Sc", 0.9076, 0.4491, 0.8117], ["O", 0.919, 0.8132, 0.883], ["Y", 0.2747, 0.2788, 0.9357], ["O", 0.6659, 0.3401, 0.9539], ["Sc", 0.8669, 0.541, 0.6877], ["O", 0.9221, 0.154, 0.7647], ["O", 0.4544, 0.4575, 0.96], ["O", 0.3806, 0.8755, 0.7071], ["Sc", 0.4285, 0.4731, 0.8133], ["O", 0.4798, 0.3301, 0.8342], ["Sc", 0.6658, 0.1929, 0.6927], ["Y", 0.0889, 0.3763, 0.8751], ["O", 0.1324, 0.3318, 0.9594], ["O", 0.8064, 0.6516, 0.9569], ["Sc", 0.4147, 0.8932, 0.8653], ["O", 0.2058, 0.0542, 0.7123], ["O", 0.9492, 0.7806, 0.7781], ["O", 0.1732, 0.8167, 0.7435], ["O", 0.4117, 0.6527, 0.7997], ["Sc", 0.9901, 0.6385, 0.7548], ["Y", 0.1918, 0.6813, 0.6974], ["Sc", 0.6836, 0.4489, 0.8539], ["O", 0.8039, 0.4888, 0.7769], ["Sc", 0.4153, 0.6031, 0.882], ["O", 0.8225, 0.213, 0.9609], ["Sc", 0.8227, 0.811, 0.6875], ["Y", 0.5403, 0.8585, 0.9319], ["O", 0.358, 0.7317, 0.9014], ["Y", 0.5045, 0.1488, 0.9296], ["O", 0.6959, 0.8398, 0.6583], ["O", 0.8617, 0.5944, 0.8337], ["O", 0.7157, 0.3923, 0.713], ["O", 0.3765, 0.7037, 0.9629]]}, "structure_after_r2scan": {"lattice_angstrom": [[9.567, 5.524, 0.0], [-9.567, 5.524, 0.0], [0.0, 0.0, 45.234]], "sites_fractional": [["Ga", 0.0028, 0.5052, 0.623], ["Ga", 0.1676, 0.8305, 0.622], ["Ga", 0.0004, 0.994, 0.6209], ["Ga", 0.1654, 0.3262, 0.6219], ["Ga", 0.3333, 0.6632, 0.623], ["Ga", 0.3367, 0.1693, 0.6201], ["Ga", 0.5012, 0.4989, 0.6207], ["Ga", 0.6694, 0.831, 0.619], ["Ga", 0.5029, 0.0027, 0.6206], ["Ga", 0.6715, 0.3357, 0.6194], ["Ga", 0.8314, 0.6639, 0.6207], ["Ga", 0.8358, 0.1663, 0.6122], ["N", 0.1704, 0.6659, 0.607], ["N", 0.3349, 0.9999, 0.6067], ["N", 0.1661, 0.1623, 0.6063], ["N", 0.3313, 0.4964, 0.6073], ["N", 0.4998, 0.8324, 0.6074], ["N", 0.5039, 0.3341, 0.6056], ["N", 0.666, 0.6639, 0.6054], ["N", 0.8366, 0.9997, 0.6051], ["N", 0.6688, 0.1672, 0.6051], ["N", 0.8375, 0.5009, 0.606], ["N", 0.0008, 0.8289, 0.6064], ["N", 0.0028, 0.3365, 0.6072], ["Ga", 0.1676, 0.667, 0.5639], ["Ga", 0.3328, 0.9996, 0.5635], ["Ga", 0.1667, 0.1661, 0.5633], ["Ga", 0.3334, 0.5001, 0.5639], ["Ga", 0.4989, 0.8325, 0.5637], ["Ga", 0.5003, 0.3337, 0.5629], ["Ga", 0.6665, 0.6654, 0.5628], ["Ga", 0.834, 0.9982, 0.5618], ["Ga", 0.6649, 0.1667, 0.5618], ["Ga", 0.8346, 0.5009, 0.5633], ["Ga", 0.0004, 0.8322, 0.5635], ["Ga", 0.0031, 0.3369, 0.5629], ["N", 0.0, 0.5, 0.5487], ["N", 0.1667, 0.8333, 0.5487], ["N", 0.0, 0.0, 0.5487], ["N", 0.1667, 0.3333, 0.5487], ["N", 0.3333, 0.6667, 0.5487], ["N", 0.3333, 0.1667, 0.5487], ["N", 0.5, 0.5, 0.5487], ["N", 0.6667, 0.8333, 0.5487], ["N", 0.5, 0.0, 0.5487], ["N", 0.6667, 0.3333, 0.5487], ["N", 0.8333, 0.6667, 0.5487], ["N", 0.8333, 0.1667, 0.5487], ["Ga", 0.0, 0.5, 0.5054], ["Ga", 0.1667, 0.8333, 0.5054], ["Ga", 0.0, 0.0, 0.5054], ["Ga", 0.1667, 0.3333, 0.5054], ["Ga", 0.3333, 0.6667, 0.5054], ["Ga", 0.3333, 0.1667, 0.5054], ["Ga", 0.5, 0.5, 0.5054], ["Ga", 0.6667, 0.8333, 0.5054], ["Ga", 0.5, 0.0, 0.5054], ["Ga", 0.6667, 0.3333, 0.5054], ["Ga", 0.8333, 0.6667, 0.5054], ["Ga", 0.8333, 0.1667, 0.5054], ["N", 0.1667, 0.6667, 0.4913], ["N", 0.3333, 1.0, 0.4913], ["N", 0.1667, 0.1667, 0.4913], ["N", 0.3333, 0.5, 0.4913], ["N", 0.5, 0.8333, 0.4913], ["N", 0.5, 0.3333, 0.4913], ["N", 0.6667, 0.6667, 0.4913], ["N", 0.8333, 1.0, 0.4913], ["N", 0.6667, 0.1667, 0.4913], ["N", 0.8333, 0.5, 0.4913], ["N", 0.0, 0.8333, 0.4913], ["N", 1.0, 0.3333, 0.4913], ["Ga", 0.1667, 0.6667, 0.448], ["Ga", 0.3333, 1.0, 0.448], ["Ga", 0.1667, 0.1667, 0.448], ["Ga", 0.3333, 0.5, 0.448], ["Ga", 0.5, 0.8333, 0.448], ["Ga", 0.5, 0.3333, 0.448], ["Ga", 0.6667, 0.6667, 0.448], ["Ga", 0.8333, 1.0, 0.448], ["Ga", 0.6667, 0.1667, 0.448], ["Ga", 0.8333, 0.5, 0.448], ["Ga", 0.0, 0.8333, 0.448], ["Ga", 1.0, 0.3333, 0.448], ["N", 0.0, 0.5, 0.4339], ["N", 0.1667, 0.8333, 0.4339], ["N", 0.0, 0.0, 0.4339], ["N", 0.1667, 0.3333, 0.4339], ["N", 0.3333, 0.6667, 0.4339], ["N", 0.3333, 0.1667, 0.4339], ["N", 0.5, 0.5, 0.4339], ["N", 0.6667, 0.8333, 0.4339], ["N", 0.5, 0.0, 0.4339], ["N", 0.6667, 0.3333, 0.4339], ["N", 0.8333, 0.6667, 0.4339], ["N", 0.8333, 0.1667, 0.4339], ["Ga", 0.0, 0.5, 0.3906], ["Ga", 0.1667, 0.8333, 0.3906], ["Ga", 0.0, 0.0, 0.3906], ["Ga", 0.1667, 0.3333, 0.3906], ["Ga", 0.3333, 0.6667, 0.3906], ["Ga", 0.3333, 0.1667, 0.3906], ["Ga", 0.5, 0.5, 0.3906], ["Ga", 0.6667, 0.8333, 0.3906], ["Ga", 0.5, 0.0, 0.3906], ["Ga", 0.6667, 0.3333, 0.3906], ["Ga", 0.8333, 0.6667, 0.3906], ["Ga", 0.8333, 0.1667, 0.3906], ["N", 0.1667, 0.6667, 0.3765], ["N", 0.3333, 1.0, 0.3765], ["N", 0.1667, 0.1667, 0.3765], ["N", 0.3333, 0.5, 0.3765], ["N", 0.5, 0.8333, 0.3765], ["N", 0.5, 0.3333, 0.3765], ["N", 0.6667, 0.6667, 0.3765], ["N", 0.8333, 1.0, 0.3765], ["N", 0.6667, 0.1667, 0.3765], ["N", 0.8333, 0.5, 0.3765], ["N", 0.0, 0.8333, 0.3765], ["N", 1.0, 0.3333, 0.3765], ["H", 0.3333, 1.0, 0.3539], ["H", 0.1667, 0.1667, 0.3539], ["H", 0.3333, 0.5, 0.3539], ["H", 0.5, 0.8333, 0.3539], ["H", 0.6667, 0.6667, 0.3539], ["H", 0.6667, 0.1667, 0.3539], ["H", 0.8333, 0.5, 0.3539], ["H", 0.0, 0.8333, 0.3539], ["H", 1.0, 0.3333, 0.3539], ["Ga", 0.9954, 0.4993, 0.0006], ["Ga", 0.164, 0.8324, 0.0072], ["Ga", 0.0007, 0.0049, 0.9978], ["Ga", 0.1579, 0.3344, 0.0003], ["Ga", 0.3427, 0.6738, 0.0019], ["Ga", 0.3339, 0.1638, 0.9989], ["Ga", 0.4888, 0.4939, 0.9992], ["Ga", 0.672, 0.8391, 0.9991], ["Ga", 0.4997, 0.9984, 0.9999], ["Ga", 0.6635, 0.3322, 0.9968], ["Ga", 0.8234, 0.6598, 0.9976], ["Ga", 0.8282, 0.1749, 0.0003], ["N", 0.1676, 0.667, 0.0145], ["N", 0.332, 0.9981, 0.0147], ["N", 0.1678, 0.1686, 0.0129], ["N", 0.3272, 0.4991, 0.0147], ["N", 0.5077, 0.8391, 0.0154], ["N", 0.499, 0.3314, 0.0134], ["N", 0.6604, 0.6648, 0.0129], ["N", 0.8372, 0.0081, 0.0136], ["N", 0.66, 0.1686, 0.0144], ["N", 0.8275, 0.4986, 0.0133], ["N", 0.9938, 0.8315, 0.0122], ["N", 0.9961, 0.336, 0.0157], ["Ga", 0.1668, 0.6648, 0.0581], ["Ga", 0.3354, 0.0018, 0.0581], ["Ga", 0.167, 0.1672, 0.0565], ["Ga", 0.3327, 0.4992, 0.0574], ["Ga", 0.5021, 0.8349, 0.0577], ["Ga", 0.5009, 0.3333, 0.0565], ["Ga", 0.6652, 0.6663, 0.0564], ["Ga", 0.8337, 0.0015, 0.0567], ["Ga", 0.6661, 0.1678, 0.0571], ["Ga", 0.8313, 0.4991, 0.0566], ["Ga", 0.9966, 0.833, 0.0573], ["Ga", 0.9995, 0.3332, 0.0579], ["N", 0.0, 0.5, 0.0716], ["N", 0.1667, 0.8333, 0.0716], ["N", 0.0, 0.0, 0.0716], ["N", 0.1667, 0.3333, 0.0716], ["N", 0.3333, 0.6667, 0.0716], ["N", 0.3333, 0.1667, 0.0716], ["N", 0.5, 0.5, 0.0716], ["N", 0.6667, 0.8333, 0.0716], ["N", 0.5, 0.0, 0.0716], ["N", 0.6667, 0.3333, 0.0716], ["N", 0.8333, 0.6667, 0.0716], ["N", 0.8333, 0.1667, 0.0716], ["Ga", 0.0, 0.5, 0.1148], ["Ga", 0.1667, 0.8333, 0.1148], ["Ga", 0.0, 0.0, 0.1148], ["Ga", 0.1667, 0.3333, 0.1148], ["Ga", 0.3333, 0.6667, 0.1148], ["Ga", 0.3333, 0.1667, 0.1148], ["Ga", 0.5, 0.5, 0.1148], ["Ga", 0.6667, 0.8333, 0.1148], ["Ga", 0.5, 0.0, 0.1148], ["Ga", 0.6667, 0.3333, 0.1148], ["Ga", 0.8333, 0.6667, 0.1148], ["Ga", 0.8333, 0.1667, 0.1148], ["N", 0.1667, 0.6667, 0.129], ["N", 0.3333, 1.0, 0.129], ["N", 0.1667, 0.1667, 0.129], ["N", 0.3333, 0.5, 0.129], ["N", 0.5, 0.8333, 0.129], ["N", 0.5, 0.3333, 0.129], ["N", 0.6667, 0.6667, 0.129], ["N", 0.8333, 1.0, 0.129], ["N", 0.6667, 0.1667, 0.129], ["N", 0.8333, 0.5, 0.129], ["N", 0.0, 0.8333, 0.129], ["N", 1.0, 0.3333, 0.129], ["Ga", 0.1667, 0.6667, 0.1723], ["Ga", 0.3333, 1.0, 0.1723], ["Ga", 0.1667, 0.1667, 0.1723], ["Ga", 0.3333, 0.5, 0.1723], ["Ga", 0.5, 0.8333, 0.1723], ["Ga", 0.5, 0.3333, 0.1723], ["Ga", 0.6667, 0.6667, 0.1723], ["Ga", 0.8333, 1.0, 0.1723], ["Ga", 0.6667, 0.1667, 0.1723], ["Ga", 0.8333, 0.5, 0.1723], ["Ga", 0.0, 0.8333, 0.1723], ["Ga", 1.0, 0.3333, 0.1723], ["N", 0.0, 0.5, 0.1864], ["N", 0.1667, 0.8333, 0.1864], ["N", 0.0, 0.0, 0.1864], ["N", 0.1667, 0.3333, 0.1864], ["N", 0.3333, 0.6667, 0.1864], ["N", 0.3333, 0.1667, 0.1864], ["N", 0.5, 0.5, 0.1864], ["N", 0.6667, 0.8333, 0.1864], ["N", 0.5, 0.0, 0.1864], ["N", 0.6667, 0.3333, 0.1864], ["N", 0.8333, 0.6667, 0.1864], ["N", 0.8333, 0.1667, 0.1864], ["Ga", 0.0, 0.5, 0.2297], ["Ga", 0.1667, 0.8333, 0.2297], ["Ga", 0.0, 0.0, 0.2297], ["Ga", 0.1667, 0.3333, 0.2297], ["Ga", 0.3333, 0.6667, 0.2297], ["Ga", 0.3333, 0.1667, 0.2297], ["Ga", 0.5, 0.5, 0.2297], ["Ga", 0.6667, 0.8333, 0.2297], ["Ga", 0.5, 0.0, 0.2297], ["Ga", 0.6667, 0.3333, 0.2297], ["Ga", 0.8333, 0.6667, 0.2297], ["Ga", 0.8333, 0.1667, 0.2297], ["N", 0.1667, 0.6667, 0.2438], ["N", 0.3333, 1.0, 0.2438], ["N", 0.1667, 0.1667, 0.2438], ["N", 0.3333, 0.5, 0.2438], ["N", 0.5, 0.8333, 0.2438], ["N", 0.5, 0.3333, 0.2438], ["N", 0.6667, 0.6667, 0.2438], ["N", 0.8333, 1.0, 0.2438], ["N", 0.6667, 0.1667, 0.2438], ["N", 0.8333, 0.5, 0.2438], ["N", 0.0, 0.8333, 0.2438], ["N", 1.0, 0.3333, 0.2438], ["H", 0.3333, 1.0, 0.2664], ["H", 0.1667, 0.1667, 0.2664], ["H", 0.3333, 0.5, 0.2664], ["H", 0.5, 0.8333, 0.2664], ["H", 0.6667, 0.6667, 0.2664], ["H", 0.6667, 0.1667, 0.2664], ["H", 0.8333, 0.5, 0.2664], ["H", 0.0, 0.8333, 0.2664], ["H", 1.0, 0.3333, 0.2664], ["Y", 0.1964, 0.5571, 0.9371], ["Y", 0.7384, 0.1009, 0.8651], ["O", 0.6852, 0.3383, 0.6599], ["O", 0.0084, 0.5263, 0.6633], ["Y", 0.1319, 0.8736, 0.8065], ["O", 0.49, 0.4807, 0.6611], ["O", 0.7581, 0.4753, 0.8954], ["O", 0.4594, 0.4054, 0.7209], ["Sc", 0.8592, 0.4034, 0.929], ["Y", 0.3176, 0.459, 0.6899], ["Y", 0.0439, 0.172, 0.8019], ["O", 0.9608, 0.1853, 0.8479], ["Y", 0.0798, 0.3852, 0.7487], ["Sc", 0.6983, 0.7642, 0.8659], ["Sc", 0.3233, 0.0094, 0.6837], ["O", 0.2059, 0.7657, 0.8468], ["O", 0.7166, 0.3008, 0.836], ["O", 0.1096, 0.1546, 0.8971], ["Y", 0.5408, 0.8548, 0.6866], ["O", 0.5602, 0.5205, 0.7774], ["O", 0.0765, 0.6413, 0.7939], ["O", 0.4987, 0.9947, 0.9597], ["O", 0.705, 0.868, 0.9588], ["O", 0.1146, 0.0438, 0.8369], ["Sc", 0.6162, 0.398, 0.7514], ["O", 0.872, 0.2599, 0.9018], ["O", 0.5938, 0.6643, 0.9051], ["O", 0.5133, 0.7704, 0.8559], ["O", 0.5286, 0.0304, 0.661], ["O", 0.3766, 0.0573, 0.8613], ["Y", 0.9993, 0.6506, 0.8715], ["O", 0.1279, 0.0459, 0.7742], ["Sc", 0.7518, 0.6564, 0.7972], ["O", 0.3403, 0.656, 0.6647], ["O", 0.5527, 0.0171, 0.8984], ["O", 0.5524, 0.9029, 0.7651], ["O", 0.4797, 0.1516, 0.7105], ["O", 0.2558, 0.3369, 0.7852], ["O", 0.0463, 0.3954, 0.7959], ["Sc", 0.9683, 0.0135, 0.8663], ["O", 0.9071, 0.7053, 0.716], ["Y", 0.2926, 0.2229, 0.7493], ["Sc", 0.038, 0.9048, 0.7402], ["Sc", 0.5834, 0.8477, 0.8104], ["O", 0.7811, 0.9258, 0.8392], ["O", 0.0384, 0.5339, 0.9047], ["O", 0.28, 0.4692, 0.8468], ["Y", 0.4984, 0.1486, 0.817], ["O", 0.6169, 0.5986, 0.8383], ["O", 0.2581, 0.4419, 0.9071], ["Y", 0.9196, 0.1396, 0.9344], ["Y", 0.2992, 0.1925, 0.866], ["O", 0.4864, 0.2139, 0.7692], ["O", 0.292, 0.5769, 0.7269], ["Sc", 0.7604, 0.9752, 0.7453], ["O", 0.7004, 0.8017, 0.7823], ["O", 0.1628, 0.283, 0.7207], ["O", 0.6404, 0.7733, 0.7173], ["Sc", 0.5222, 0.3441, 0.6839], ["Y", 0.4958, 0.6624, 0.7538], ["Sc", 0.1978, 0.5935, 0.8179], ["Y", 0.4068, 0.9727, 0.7507], ["O", 0.9185, 0.9722, 0.7178], ["O", 0.5665, 0.0024, 0.8326], ["O", 0.1875, 0.834, 0.6622], ["O", 0.3328, 0.1383, 0.9586], ["O", 0.0029, 0.0091, 0.9566], ["O", 0.1492, 0.2983, 0.662], ["Y", 0.8489, 0.8294, 0.9302], ["Y", 0.6113, 0.4931, 0.9293], ["O", 0.9793, 0.971, 0.6607], ["O", 0.4407, 0.2965, 0.9056], ["O", 0.8116, 0.6509, 0.6609], ["O", 0.0035, 0.5096, 0.7248], ["O", 0.3552, 0.1818, 0.6606], ["O", 0.6985, 0.0558, 0.7116], ["Sc", 0.0787, 0.1205, 0.6909], ["O", 0.0256, 0.4937, 0.8464], ["O", 0.0026, 0.5178, 0.9608], ["O", 0.7975, 0.9697, 0.9], ["O", 0.3408, 0.9588, 0.796], ["Sc", 0.894, 0.4447, 0.8113], ["O", 0.9058, 0.8064, 0.8828], ["Y", 0.2638, 0.2707, 0.9357], ["O", 0.6595, 0.3375, 0.954], ["Sc", 0.8602, 0.5358, 0.688], ["O", 0.912, 0.1497, 0.7644], ["O", 0.4459, 0.45, 0.9601], ["O", 0.3711, 0.8721, 0.7072], ["Sc", 0.4144, 0.4694, 0.8131], ["O", 0.462, 0.324, 0.8348], ["Sc", 0.6562, 0.1876, 0.6929], ["Y", 0.0754, 0.3707, 0.875], ["O", 0.1254, 0.3276, 0.9596], ["O", 0.7981, 0.6481, 0.9568], ["Sc", 0.4029, 0.8854, 0.8653], ["O", 0.1956, 0.0516, 0.7121], ["O", 0.9362, 0.7755, 0.7777], ["O", 0.1633, 0.8149, 0.7443], ["O", 0.4006, 0.6502, 0.7996], ["Sc", 0.9787, 0.6344, 0.7547], ["Y", 0.1846, 0.677, 0.6972], ["Sc", 0.6695, 0.4435, 0.8538], ["O", 0.7917, 0.4862, 0.7765], ["Sc", 0.4029, 0.5982, 0.8816], ["O", 0.8204, 0.2151, 0.9611], ["Sc", 0.8143, 0.8061, 0.6874], ["Y", 0.5339, 0.8527, 0.9311], ["O", 0.3459, 0.7254, 0.9015], ["Y", 0.4983, 0.1442, 0.9296], ["O", 0.6881, 0.8373, 0.6586], ["O", 0.8478, 0.5905, 0.8335], ["O", 0.7045, 0.3892, 0.7129], ["O", 0.372, 0.6987, 0.9624]]}, "definitions": "The barrier for holes is the channel's valence edge less the insulator's, and that for electrons is the insulator's conduction edge less the channel's. By our own rule, the glass's valence edge passes over one filled level for every 20 anions, which in oxides usually puts it 0.2 to 0.7 eV under the highest, and with nitrogen can put it further. Its conduction edge passes over up to as many empty levels that are spread over fewer than ten atoms.", "run_times": ["r²SCAN and HSE06 on the channel's crystal (4 atoms): 11 s on 16 vCPUs (Intel Xeon).", "melt, quench and vibrations of the glass with PET-MAD, 6 runs (100 atoms): 1,968 to 2,043 s each on 4 vCPUs (AMD EPYC).", "r²SCAN relaxation of the glass in the DFT code, 6 runs (100 atoms): 74 to 296 s each on 16 vCPUs (AMD EPYC).", "levels of the glass in the DFT code, once with HSE06 and twice with dielectric-dependent PBE0, 6 runs (100 atoms): 212 to 437 s each on 16 vCPUs (AMD EPYC, Intel Xeon).", "melt and quench of the insulator on the channel with PET-MAD, 10 runs (282 atoms): 798 to 1,576 s each on 16 vCPUs (AMD EPYC, Intel Xeon).", "r²SCAN relaxation of the stack in the DFT code, 10 runs (372 atoms): 363 to 992 s each on 16 vCPUs (AMD EPYC, Intel Xeon)."]}